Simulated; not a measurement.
{"formula": "RbAg3Br4", "space_group": "I-42m", "property": "refractive index and optical absorption", "method": {"name": "r²SCAN+rVV10 by independent particles, moved to HSE06's gap, without excitons, local fields, phonons or spin–orbit coupling", "program": "dft", "known_error": "In our tests on 54 crystals with direct gaps over 1.2 eV, it missed the refractive index measured below the gap by 3% on average, while Abbe numbers were about a quarter too high, and absorption near the edge was often only half the measured."}, "notes": ["The onsets share the error of HSE06's gap. In our tests on 80 compounds of Cu or Ag, HSE06 missed the measured gap by 0.35 eV on average, and was usually too narrow.", "The remaining notes are on the crystal's structure and ground state.", "r²SCAN+rVV10 puts Cu's and Ag's filled d levels too high, so such a compound's gap is typically 1 to 2 eV too narrow, and can close."], "values": {"refractive_index_at_long_wavelengths": 2.0, "electronic_permittivity": 4.01, "refractive_index_at_589_nm": 2.09, "refractive_index_at_589_nm_by_polarisation": {"across c": 2.16, "along c": 1.93}, "birefringence_at_long_wavelengths": 0.189, "birefringence_at_589_nm": 0.225, "abbe_number": null, "onset_of_direct_absorption_at_1_per_μm_eV": 2.86, "onset_above_band_gap_eV": 0.9, "onset_of_direct_absorption_at_10_per_μm_eV": 4.14, "direct_absorption_at_589_nm_per_μm": 0, "efficiency_of_an_ideal_solar_cell_0.5_μm_thick_by_direct_absorption_percent": 4.4}, "structure": {"cell": {"a": 7.493, "c": 8.131}, "sites": [["Rb", "2a", 0, 0, 0], ["Ag", "2b", 0, 0, 0.5], ["Ag", "4d", 0, 0.5, 0.25], ["Br", "8i", 0.2141, 0.2141, 0.3252]], "relaxed_in": "r²SCAN+rVV10", "starting_structure": "a calculated one from the Alexandria database"}, "ground_state": {"method": "r²SCAN+rVV10", "program": "dft", "energy_above_hull_meV_per_atom": 51, "magnetic_order": "none"}, "notes_on_the_results": {"notes": ["Every transition is moved up by 0.82 eV, which makes the least direct gap 2.30 eV, as in HSE06. The band gap in HSE06 is 1.96 eV, and without phonons nothing is absorbed between the two.", "The transition across r²SCAN+rVV10's least direct gap, at Γ, is forbidden or nearly so: its Kane energy 2|p|²/m is under 0.01 eV. The first transition at that point whose mean Kane energy is 1 eV or more lies 0.74 eV higher.", "Direct absorption that is under 1 per μm, but can still matter in a thick piece, begins at the least direct gap of 2.30 eV.", "Some polarisation reaches 1 per μm at 2.76 eV, and at 3.01 eV all of them do, a spread of 0.25 eV. By axis, it is first reached at 3.01 eV across c and 2.76 eV along c.", "Up to 9 eV, the mean ε₂, smoothed by 0.1 eV, has peaks of 4.3 at 5.0 eV and 3.5 at 6.6 eV.", "The mean index rises by 0.0809 from 656 to 486 nm, for an Abbe number of 13.4, which doesn't count, since the crystal absorbs at or near those wavelengths.", "Sunlight (AM1.5G) offers 15.5 mA/cm² above the band gap of 1.96 eV, of which a film 500 nm thick on a mirror, with no reflection at its front, absorbs 2.9 by direct transitions. With only the radiative loss of a perfect absorber with that gap, a film's efficiency would be 4.4%. With so indirect a gap a real film also absorbs with a phonon's help, as silicon does, and could be far more efficient."]}, "run_times": {"this_property": ["HSE06 single point (8 atoms, 4×4×4 k-mesh): 31 s on 16 vCPUs (Intel Xeon).", "r²SCAN+rVV10 single point with independent-particle optics (8 atoms, 72 k-points, 36-point k-mesh for the optics, 88 bands, k·p interpolation between the k-points): 33 s on 4 vCPUs (Intel Xeon).", "r²SCAN+rVV10 single point with independent-particle optics (8 atoms, 72 k-points, 1 k-point for the optics, 14 empty bands): 33 s on 4 vCPUs (Intel Xeon).", "Together these used 13 vCPU-minutes."]}}